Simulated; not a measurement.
{"series": "Adatoms on the S face, in monolayer MoSSe", "what_changes": "what is put in", "about": "These values are gathered from the members' own records, and the series may have further members that aren't given here. A pair of members is compared in the methods that have both. The methods disagree on it if two put it in opposite orders, each by more than any stated margin, and it's otherwise too close to tell if one is within that margin. Signs are counted likewise. A percentage is null where the mean size is within the margin. Agreement between methods doesn't show that they're right.", "quantities": [{"quantity": "the neutral defect's formation energy, with every element from its own phase, in eV", "methods_and_checks": ["Plane-wave DFT, of single defects or pairs in free-standing monolayers, in cells of 72 to 252 sites at Γ, with no spin–orbit coupling. Each charge's lowest shape and spin was searched for, and charged cells are corrected to a lone defect. HSE06, r²SCAN+rVV10 and rev-vdW-DF2 are relaxed on their own lattices. The screened hybrid, whose exact exchange follows the sheet's screening, is a single point on HSE06's structure. X_Y is X on a site of Y, v a vacancy, ad an adatom and i an interstitial. The levels missed their lab check, by about 15% of the gap against 12 that were measured on substrates, and ordered those no better than chance. HSE06's type of doping was right in 24 of 26 cases. No formation energy was checked against a measurement."], "members": [{"member": "H_ad", "HSE06": 1.51, "r²SCAN+rVV10": 1.51, "rev-vdW-DF2": 1.57}, {"member": "Li_ad", "note": "The defect overlaps its images, so this value depends on the cell's size. In r²SCAN+rVV10 it moves by +0.16 eV from Γ to the zone's boundary. In r²SCAN+rVV10 and rev-vdW-DF2 a carrier spreads over the cell, unlike in HSE06.", "HSE06": -0.42, "r²SCAN+rVV10": -0.59, "rev-vdW-DF2": -0.47}, {"member": "C_ad", "note": "At the charge 0, r²SCAN+rVV10 has another shape or spin than HSE06, and rev-vdW-DF2 starts from that. At the charge 0 the same atoms were 2.2 eV lower as another defect, in HSE06, which isn't counted.", "HSE06": 5.62, "r²SCAN+rVV10": 5.42, "rev-vdW-DF2": 5.17}, {"member": "N_ad", "note": "At the charge 0 the same atoms were 1.4 eV lower as another defect, in HSE06, which isn't counted.", "HSE06": 4.01, "r²SCAN+rVV10": 3.6, "rev-vdW-DF2": 3.47}, {"member": "O_ad", "HSE06": -0.34, "r²SCAN+rVV10": -0.57, "rev-vdW-DF2": -0.58}, {"member": "F_ad", "HSE06": -0.32, "r²SCAN+rVV10": -0.59, "rev-vdW-DF2": -0.62}, {"member": "Na_ad", "note": "The defect overlaps its images, so this value depends on the cell's size. In r²SCAN+rVV10 it moves by +0.17 eV from Γ to the zone's boundary. In r²SCAN+rVV10 and rev-vdW-DF2 a carrier spreads over the cell, unlike in HSE06.", "HSE06": -0.41, "r²SCAN+rVV10": -0.68, "rev-vdW-DF2": -0.49}, {"member": "Al_ad", "note": "The defect overlaps its images, so this value depends on the cell's size. In r²SCAN+rVV10 it moves by +0.16 eV from Γ to the zone's boundary. In r²SCAN+rVV10 and rev-vdW-DF2 a carrier spreads over the cell, unlike in HSE06.", "HSE06": 1.86, "r²SCAN+rVV10": 1.85, "rev-vdW-DF2": 1.53}, {"member": "S_ad", "HSE06": 1.14, "r²SCAN+rVV10": 1.04, "rev-vdW-DF2": 1.02}, {"member": "Cl_ad", "HSE06": 0.73, "r²SCAN+rVV10": 0.42, "rev-vdW-DF2": 0.39}, {"member": "K_ad", "note": "A carrier spreads over the cell, so this value depends on the cell's size. In r²SCAN+rVV10 it moves by +0.18 eV from Γ to the zone's boundary.", "HSE06": -1.01, "r²SCAN+rVV10": -1.35, "rev-vdW-DF2": -1.11}, {"member": "Ti_ad", "note": "At the charge 0 the same atoms were 0.4 eV lower as another defect, in HSE06, which isn't counted. ", "HSE06": 2.0, "r²SCAN+rVV10": 2.2, "rev-vdW-DF2": 2.48}, {"member": "Ni_ad", "note": "Its reservoir is a metal that HSE06 suits poorly.", "HSE06": 1.42, "r²SCAN+rVV10": 1.5, "rev-vdW-DF2": 1.38}, {"member": "Cu_ad", "HSE06": 1.91, "r²SCAN+rVV10": 2.19, "rev-vdW-DF2": 2.07}, {"member": "Se_ad", "HSE06": 1.22, "r²SCAN+rVV10": 1.17, "rev-vdW-DF2": 1.17}, {"member": "Mo_ad", "note": "At the charge 0 the same atoms were 0.8 eV lower as another defect, in HSE06, which isn't counted.", "HSE06": 4.35, "r²SCAN+rVV10": 4.58, "rev-vdW-DF2": 4.86}, {"member": "Pd_ad", "note": "Its reservoir is a metal that HSE06 suits poorly.", "HSE06": 1.22, "r²SCAN+rVV10": 1.67, "rev-vdW-DF2": 1.57}, {"member": "Ag_ad", "HSE06": 1.94, "r²SCAN+rVV10": 2.22, "rev-vdW-DF2": 1.98}, {"member": "In_ad", "note": "The defect overlaps its images, so this value depends on the cell's size. In r²SCAN+rVV10 it moves by +0.16 eV from Γ to the zone's boundary. In r²SCAN+rVV10 and rev-vdW-DF2 a carrier spreads over the cell, unlike in HSE06.", "HSE06": 1.01, "r²SCAN+rVV10": 0.93, "rev-vdW-DF2": 0.84}, {"member": "Sb_ad", "note": "At the charge 0, r²SCAN+rVV10 has another shape or spin than HSE06, and rev-vdW-DF2 starts from that.", "HSE06": 2.45, "r²SCAN+rVV10": 2.48, "rev-vdW-DF2": 2.39}, {"member": "Hf_ad", "note": "In HSE06 the neutral adatom has moved one of the sheet's atoms 1.9 Å off its site, so this isn't a plain adatom's value.", "HSE06": 1.91, "r²SCAN+rVV10": 1.95, "rev-vdW-DF2": 1.94}, {"member": "Pt_ad", "note": "Its reservoir is a metal that HSE06 suits poorly.", "HSE06": 2.47, "r²SCAN+rVV10": 2.86, "rev-vdW-DF2": 2.68}, {"member": "Au_ad", "HSE06": 2.44, "r²SCAN+rVV10": 2.74, "rev-vdW-DF2": 2.42}, {"member": "Bi_ad", "HSE06": 2.23, "r²SCAN+rVV10": 2.2, "rev-vdW-DF2": 2.33}], "agreement": {"margin": 0.1, "all methods": {"on_each_member's_sign": {"agree": 24, "disagree": 0}, "on_each_pair's_order": {"agree": 243, "disagree": 3, "too_close_to_tell": 30}}, "r²SCAN+rVV10 against HSE06": {"on_each_member's_sign": {"agree": 24, "disagree": 0}, "on_each_pair's_order": {"agree": 249, "disagree": 2, "too_close_to_tell": 25}, "mean_difference": -0.00792, "mean_absolute_difference_as_percent_of_the_mean_size": 10.8, "mean_absolute_difference_in_changes_between_members_as_percent_of_their_mean_size": 16.4}, "rev-vdW-DF2 against HSE06": {"on_each_member's_sign": {"agree": 24, "disagree": 0}, "on_each_pair's_order": {"agree": 245, "disagree": 2, "too_close_to_tell": 29}, "mean_difference": -0.0396, "mean_absolute_difference_as_percent_of_the_mean_size": 11.0, "mean_absolute_difference_in_changes_between_members_as_percent_of_their_mean_size": 17.2}}}, {"quantity": "the (+1/0) level, in eV above the middle of each method's own gap", "methods_and_checks": ["Plane-wave DFT, of single defects or pairs in free-standing monolayers, in cells of 72 to 252 sites at Γ, with no spin–orbit coupling. Each charge's lowest shape and spin was searched for, and charged cells are corrected to a lone defect. HSE06, r²SCAN+rVV10 and rev-vdW-DF2 are relaxed on their own lattices. The screened hybrid, whose exact exchange follows the sheet's screening, is a single point on HSE06's structure. X_Y is X on a site of Y, v a vacancy, ad an adatom and i an interstitial. The levels missed their lab check, by about 15% of the gap against 12 that were measured on substrates, and ordered those no better than chance. HSE06's type of doping was right in 24 of 26 cases. No formation energy was checked against a measurement."], "members": [{"member": "H_ad", "note": "HSE06's gap is 2.10 eV.", "HSE06": 0.32, "screened hybrid": 0.29, "r²SCAN+rVV10": 0.29, "rev-vdW-DF2": 0.27}, {"member": "Li_ad", "note": "HSE06's gap is 2.10 eV. The defect overlaps its images, so this value depends on the cell's size. In r²SCAN+rVV10 it moves by +0.16 eV from Γ to the zone's boundary. In r²SCAN+rVV10, rev-vdW-DF2 and r²SCAN+rVV10 with spin–orbit coupling a carrier spreads over the cell, unlike in HSE06.", "HSE06": 0.58, "screened hybrid": 0.59, "r²SCAN+rVV10": 0.45, "rev-vdW-DF2": 0.44}, {"member": "C_ad", "note": "HSE06's gap is 2.10 eV. At the charge 0, r²SCAN+rVV10 has another shape or spin than HSE06, and rev-vdW-DF2 starts from that. At the charge +1 the same atoms were 1.7 eV lower as another defect, in r²SCAN+rVV10's rough search, which isn't counted. At the charge 0 the same atoms were 2.2 eV lower as another defect, in HSE06, which isn't counted.", "HSE06": 0.14, "screened hybrid": 0.22, "r²SCAN+rVV10": 0.14}, {"member": "N_ad", "note": "HSE06's gap is 2.10 eV. At the charge +1 the same atoms were 0.9 eV lower as another defect, in r²SCAN+rVV10's rough search, which isn't counted. At the charge 0 the same atoms were 1.4 eV lower as another defect, in HSE06, which isn't counted.", "HSE06": -0.3, "screened hybrid": -0.34, "r²SCAN+rVV10": -0.33, "rev-vdW-DF2": -0.31}, {"member": "O_ad", "note": "No such level was found in or near the gap."}, {"member": "F_ad", "note": "HSE06's gap is 2.10 eV.", "HSE06": 0.0, "screened hybrid": -0.1, "r²SCAN+rVV10": -0.11, "rev-vdW-DF2": -0.22}, {"member": "Na_ad", "note": "HSE06's gap is 2.10 eV. The defect overlaps its images, so this value depends on the cell's size. In r²SCAN+rVV10 it moves by +0.17 eV from Γ to the zone's boundary. In the screened hybrid, r²SCAN+rVV10, rev-vdW-DF2 and r²SCAN+rVV10 with spin–orbit coupling a carrier spreads over the cell, unlike in HSE06.", "HSE06": 0.61, "screened hybrid": 0.62, "r²SCAN+rVV10": 0.47, "rev-vdW-DF2": 0.46}, {"member": "Al_ad", "note": "HSE06's gap is 2.10 eV. The defect overlaps its images, so this value depends on the cell's size. In r²SCAN+rVV10 it moves by +0.16 eV from Γ to the zone's boundary. In r²SCAN+rVV10, rev-vdW-DF2 and r²SCAN+rVV10 with spin–orbit coupling a carrier spreads over the cell, unlike in HSE06.", "HSE06": 0.55, "screened hybrid": 0.57, "r²SCAN+rVV10": 0.42, "rev-vdW-DF2": 0.42}, {"member": "S_ad", "note": "HSE06's gap is 2.10 eV.", "HSE06": -1.28, "screened hybrid": -1.22, "r²SCAN+rVV10": -1.13, "rev-vdW-DF2": -1.09}, {"member": "Cl_ad", "note": "HSE06's gap is 2.10 eV.", "HSE06": -0.36, "screened hybrid": -0.42, "r²SCAN+rVV10": -0.41, "rev-vdW-DF2": -0.47}, {"member": "K_ad", "note": "HSE06's gap is 2.10 eV. A carrier spreads over the cell, so this is a shallow, band-like level whose depth is mostly set by the cell's size, above all in the screened hybrid. In r²SCAN+rVV10 it moves by +0.19 eV from Γ to the zone's boundary.", "HSE06": 0.62, "screened hybrid": 0.63, "r²SCAN+rVV10": 0.49, "rev-vdW-DF2": 0.48}, {"member": "Ti_ad", "note": "HSE06's gap is 2.10 eV. At the charge 0 the same atoms were 0.4 eV lower as another defect, in HSE06, which isn't counted. ", "HSE06": 0.46, "screened hybrid": 0.44, "r²SCAN+rVV10": 0.35, "rev-vdW-DF2": 0.18}, {"member": "Ni_ad", "note": "HSE06's gap is 2.10 eV.", "HSE06": -0.01, "screened hybrid": -0.54, "r²SCAN+rVV10": -0.72, "rev-vdW-DF2": -0.93}, {"member": "Cu_ad", "note": "HSE06's gap is 2.10 eV.", "HSE06": 0.47, "screened hybrid": 0.45, "r²SCAN+rVV10": 0.39, "rev-vdW-DF2": 0.28}, {"member": "Se_ad", "note": "HSE06's gap is 2.10 eV.", "HSE06": -1.16, "screened hybrid": -1.16, "r²SCAN+rVV10": -1.08, "rev-vdW-DF2": -1.05}, {"member": "Mo_ad", "note": "HSE06's gap is 2.10 eV. At the charge 0 the same atoms were 0.8 eV lower as another defect, in HSE06, which isn't counted.", "HSE06": 0.41, "screened hybrid": 0.39, "r²SCAN+rVV10": 0.27, "rev-vdW-DF2": 0.05}, {"member": "Pd_ad", "note": "HSE06's gap is 2.10 eV.", "HSE06": -0.95, "screened hybrid": -0.97, "r²SCAN+rVV10": -0.94, "rev-vdW-DF2": -0.98}, {"member": "Ag_ad", "note": "HSE06's gap is 2.10 eV.", "HSE06": 0.37, "screened hybrid": 0.31, "r²SCAN+rVV10": 0.27, "rev-vdW-DF2": 0.06}, {"member": "In_ad", "note": "HSE06's gap is 2.10 eV. The defect overlaps its images, so this value depends on the cell's size. In r²SCAN+rVV10 it moves by +0.16 eV from Γ to the zone's boundary. In r²SCAN+rVV10, rev-vdW-DF2 and r²SCAN+rVV10 with spin–orbit coupling a carrier spreads over the cell, unlike in HSE06.", "HSE06": 0.56, "screened hybrid": 0.56, "r²SCAN+rVV10": 0.43, "rev-vdW-DF2": 0.43}, {"member": "Sb_ad", "note": "HSE06's gap is 2.10 eV. At the charge 0, r²SCAN+rVV10 has another shape or spin than HSE06, and rev-vdW-DF2 starts from that.", "HSE06": -0.06, "screened hybrid": -0.04, "r²SCAN+rVV10": -0.02, "rev-vdW-DF2": -0.2}, {"member": "Hf_ad", "note": "HSE06's gap is 2.10 eV. In HSE06 the neutral adatom has moved one of the sheet's atoms 1.9 Å off its site, so this isn't a plain adatom's value.", "HSE06": -0.7, "screened hybrid": -0.66, "r²SCAN+rVV10": -0.68, "rev-vdW-DF2": -0.73}, {"member": "Pt_ad", "note": "HSE06's gap is 2.10 eV.", "HSE06": -0.95, "screened hybrid": -0.96, "r²SCAN+rVV10": -0.92, "rev-vdW-DF2": -0.97}, {"member": "Au_ad", "note": "HSE06's gap is 2.10 eV.", "HSE06": -0.2, "screened hybrid": -0.28, "r²SCAN+rVV10": -0.28, "rev-vdW-DF2": -0.35}, {"member": "Bi_ad", "note": "HSE06's gap is 2.10 eV.", "HSE06": -0.06, "screened hybrid": -0.09, "r²SCAN+rVV10": -0.06, "rev-vdW-DF2": -0.08}], "agreement": {"margin": 0.1, "all methods": {"on_each_member's_sign": {"agree": 17, "disagree": 0, "too_close_to_tell": 6}, "on_each_pair's_order": {"agree": 204, "disagree": 4, "too_close_to_tell": 45}}, "screened hybrid against HSE06": {"on_each_member's_sign": {"agree": 19, "disagree": 0, "too_close_to_tell": 4}, "on_each_pair's_order": {"agree": 216, "disagree": 3, "too_close_to_tell": 34}, "mean_difference": -0.0335, "mean_absolute_difference_as_percent_of_the_mean_size": 11.4, "mean_absolute_difference_in_changes_between_members_as_percent_of_their_mean_size": 13.1}, "r²SCAN+rVV10 against HSE06": {"on_each_member's_sign": {"agree": 19, "disagree": 0, "too_close_to_tell": 4}, "on_each_pair's_order": {"agree": 211, "disagree": 3, "too_close_to_tell": 39}, "mean_difference": -0.077, "mean_absolute_difference_as_percent_of_the_mean_size": 21.9, "mean_absolute_difference_in_changes_between_members_as_percent_of_their_mean_size": 20.7}, "rev-vdW-DF2 against HSE06": {"on_each_member's_sign": {"agree": 16, "disagree": 0, "too_close_to_tell": 6}, "on_each_pair's_order": {"agree": 188, "disagree": 4, "too_close_to_tell": 39}, "mean_difference": -0.147, "mean_absolute_difference_as_percent_of_the_mean_size": 34.9, "mean_absolute_difference_in_changes_between_members_as_percent_of_their_mean_size": 29.4}}}, {"quantity": "the (0/-1) level, in eV above the middle of each method's own gap", "methods_and_checks": ["Plane-wave DFT, of single defects or pairs in free-standing monolayers, in cells of 72 to 252 sites at Γ, with no spin–orbit coupling. Each charge's lowest shape and spin was searched for, and charged cells are corrected to a lone defect. HSE06, r²SCAN+rVV10 and rev-vdW-DF2 are relaxed on their own lattices. The screened hybrid, whose exact exchange follows the sheet's screening, is a single point on HSE06's structure. X_Y is X on a site of Y, v a vacancy, ad an adatom and i an interstitial. The levels missed their lab check, by about 15% of the gap against 12 that were measured on substrates, and ordered those no better than chance. HSE06's type of doping was right in 24 of 26 cases. No formation energy was checked against a measurement."], "members": [{"member": "H_ad", "note": "HSE06's gap is 2.10 eV.", "HSE06": 1.05, "screened hybrid": 1.04, "r²SCAN+rVV10": 0.99, "rev-vdW-DF2": 0.81}, {"member": "Li_ad", "note": "No such level was found in or near the gap."}, {"member": "C_ad", "note": "HSE06's gap is 2.10 eV. At the charge 0, r²SCAN+rVV10 has another shape or spin than HSE06, and rev-vdW-DF2 starts from that. At the charge 0 the same atoms were 2.2 eV lower as another defect, in HSE06, which isn't counted. At the charge -1 the same atoms were 2.8 eV lower as another defect, in HSE06, which isn't counted.", "HSE06": 1.04, "screened hybrid": 1.09, "r²SCAN+rVV10": 1.23, "rev-vdW-DF2": 1.37}, {"member": "N_ad", "note": "HSE06's gap is 2.10 eV. At the charge 0 the same atoms were 1.4 eV lower as another defect, in HSE06, which isn't counted.", "HSE06": 0.55, "screened hybrid": 0.46, "r²SCAN+rVV10": 0.51, "rev-vdW-DF2": 0.5}, {"member": "O_ad", "note": "No such level was found in or near the gap."}, {"member": "F_ad", "note": "HSE06's gap is 2.10 eV.", "HSE06": 0.53, "screened hybrid": 0.47, "r²SCAN+rVV10": 0.44, "rev-vdW-DF2": 0.3}, {"member": "Na_ad", "note": "No such level was found in or near the gap."}, {"member": "Al_ad", "note": "HSE06's gap is 2.10 eV. The defect overlaps its images, so this value depends on the cell's size.", "HSE06": 1.24, "screened hybrid": 1.24}, {"member": "S_ad", "note": "No such level was found in or near the gap."}, {"member": "Cl_ad", "note": "HSE06's gap is 2.10 eV.", "HSE06": 0.49, "screened hybrid": 0.45, "r²SCAN+rVV10": 0.41, "rev-vdW-DF2": 0.29}, {"member": "K_ad", "note": "No such level was found in or near the gap."}, {"member": "Ti_ad", "note": "HSE06's gap is 2.10 eV. At the charge -1, r²SCAN+rVV10 has another shape or spin than HSE06, and rev-vdW-DF2 starts from that. At the charge -1 the carrier is lower when spread over the cell in HSE06, where a higher state that holds it is counted. At the charge 0 the same atoms were 0.4 eV lower as another defect, in HSE06, which isn't counted. ", "HSE06": 1.33, "screened hybrid": 1.36, "r²SCAN+rVV10": 1.2, "rev-vdW-DF2": 0.94}, {"member": "Ni_ad", "note": "No such level was found in or near the gap."}, {"member": "Cu_ad", "note": "No such level was found in or near the gap."}, {"member": "Se_ad", "note": "No such level was found in or near the gap."}, {"member": "Mo_ad", "note": "HSE06's gap is 2.10 eV. At the charge 0 the same atoms were 0.8 eV lower as another defect, in HSE06, which isn't counted.", "HSE06": 1.28, "screened hybrid": 1.28, "r²SCAN+rVV10": 1.09, "rev-vdW-DF2": 0.84}, {"member": "Pd_ad", "note": "No such level was found in or near the gap."}, {"member": "Ag_ad", "note": "HSE06's gap is 2.10 eV. At the charge -1 the carrier is lower when spread over the cell in HSE06, where a higher state that holds it is counted.", "HSE06": 1.39, "screened hybrid": 1.33, "r²SCAN+rVV10": 1.22, "rev-vdW-DF2": 1.03}, {"member": "In_ad", "note": "No such level was found in or near the gap."}, {"member": "Sb_ad", "note": "HSE06's gap is 2.10 eV. At the charge 0, r²SCAN+rVV10 has another shape or spin than HSE06, and rev-vdW-DF2 starts from that. At the charge -1 the carrier is lower when spread over the cell in HSE06, where a higher state that holds it is counted.", "HSE06": 1.4, "screened hybrid": 1.26, "r²SCAN+rVV10": 1.12, "rev-vdW-DF2": 0.9}, {"member": "Hf_ad", "note": "No such level was found in or near the gap."}, {"member": "Pt_ad", "note": "No such level was found in or near the gap."}, {"member": "Au_ad", "note": "HSE06's gap is 2.10 eV.", "HSE06": 1.19, "screened hybrid": 1.12, "r²SCAN+rVV10": 1.0, "rev-vdW-DF2": 0.79}, {"member": "Bi_ad", "note": "No such level was found in or near the gap."}], "agreement": {"margin": 0.1, "all methods": {"on_each_member's_sign": {"agree": 11, "disagree": 0}, "on_each_pair's_order": {"agree": 31, "disagree": 5, "too_close_to_tell": 19}}, "screened hybrid against HSE06": {"on_each_member's_sign": {"agree": 11, "disagree": 0}, "on_each_pair's_order": {"agree": 37, "disagree": 0, "too_close_to_tell": 18}, "mean_difference": -0.0355, "mean_absolute_difference_as_percent_of_the_mean_size": 4.8, "mean_absolute_difference_in_changes_between_members_as_percent_of_their_mean_size": 16.5}, "r²SCAN+rVV10 against HSE06": {"on_each_member's_sign": {"agree": 10, "disagree": 0}, "on_each_pair's_order": {"agree": 28, "disagree": 3, "too_close_to_tell": 14}, "mean_difference": -0.104, "mean_absolute_difference_as_percent_of_the_mean_size": 13.9, "mean_absolute_difference_in_changes_between_members_as_percent_of_their_mean_size": 32.9}, "rev-vdW-DF2 against HSE06": {"on_each_member's_sign": {"agree": 10, "disagree": 0}, "on_each_pair's_order": {"agree": 27, "disagree": 5, "too_close_to_tell": 13}, "mean_difference": -0.248, "mean_absolute_difference_as_percent_of_the_mean_size": 30.6, "mean_absolute_difference_in_changes_between_members_as_percent_of_their_mean_size": 62.2}}}]}